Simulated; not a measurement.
{"formula": "V3Co", "space_group": "Pm-3n", "property": "a calculation that gave no result", "of": {"calculation": "a search for hops corrected by DFT", "settings": {"ion": "V", "by": "interstitial", "directions": 1}}, "method": {"name": "a search for hops corrected by DFT, for the crystal as relaxed in r²SCAN", "program": "UPET 0.3.1, and the DFT code"}, "structure": {"cell": {"a": 4.616}, "sites": [["V", "6c", 0.25, 0, 0.5], ["Co", "2a", 0, 0, 0]], "relaxed_in": "r²SCAN", "starting_structure": "a calculated one from the Materials Project"}, "ground_state": {"method": "r²SCAN", "program": "dft", "energy_above_hull_meV_per_atom": 0, "magnetic_order": "none"}, "notes_on_the_results": {"notes": ["No barrier is given for interstitial V, since DFT didn't settle the saddle in 10 steps from the learned potential's structure. The search ran in the learned potential PET-MAD, in a supercell of 64 atoms that repeats every 9.2 Å, with the crystal's lattice held. The interstitial is neutral, since the crystal is a metal. As the potential relaxes it in this supercell, without DFT, the interstitial can rest in several forms. Form A is at (0.20, 0.20, 0.20), with 2 Co at 2.12 to 2.39 Å and 3 V at 2.20 Å. Form B, which is 0.06 eV higher, is a pair of V atoms 2.03 Å apart that share one V site. In r²SCAN, form B is the lowest, and form A is 0.16 eV higher. Energies are counted from the interstitial's lowest form, and the potential's values, in the same supercell, are in brackets. Those, and the lengths of the hops, come from structures that the potential relaxed and DFT didn't. The interstitial's hop calculated in r²SCAN is one from form B to form A, of 1.02 Å along ⟨110⟩, with its saddle at 0.68 eV (0.11). DFT's steps broke off before they had settled the saddle at 0.68 eV, so that energy is only the last step's, and is no result. The potential's own energies, on structures that it relaxed and DFT didn't, give 0.11 eV in this supercell. Taken as they stand, DFT's give a path in all three directions at 0.68 eV. That figure comes from a run that broke down, so it is no result. In the supercell the potential has 0.11 eV for the saddle that limits its own easiest path, and on the same structures, with no atom moved, a second potential, PET-OMat, has 0.17 eV."]}, "run_times": {"this_calculation": ["The learned potential PET-MAD, relaxations and nudged elastic bands for an interstitial's hops (65 atoms, at least 2 paths, minima and saddles relaxed again with 257 atoms): 2.0 min on 16 vCPUs (AMD EPYC).", "The learned potential PET-MAD, finite-difference Hessian to precondition DFT's steps, 3 runs (65 atoms): 76 to 79 s each on 4 vCPUs (AMD EPYC), summing to 3.9 min.", "r²SCAN single point, 15 runs (65 atoms, 5×5×5 k-mesh): 4.3 to 44 min each on 16 vCPUs, summing to 4.7 h.", "Together these used 77 vCPU-hours."]}}